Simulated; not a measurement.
{"formula": "Ag2MgP2S6", "space_group": "C2/c", "property": "Seebeck coefficient against doping and temperature", "of": {"carriers": "electrons"}, "method": {"name": "Boltzmann equation at a constant relaxation time, on HSE06's bands with spin–orbit coupling, as our own script fitted them to its levels and r²SCAN's", "program": "The DFT code and BoltzTraP2 26.3.1", "known_error": "In our only tests with gaps over 1 eV in r²SCAN, on three oxides and TiCoSb, whose gaps reach 2.2 eV, it fell short of all 14 measured coefficients, typically by a third. Our checks add no k-points between the lines that a note describes, so a value can occasionally be off by several times what they show, above all where many bands cross near an edge, as in a supercell."}, "notes": ["Each mass is that of one parabolic band with as many electrons and the same conductivity or Seebeck coefficient.", "While one sign of carrier conducts, the coefficient depends on how the relaxation time changes with energy, and not on its length. The second set of values has scattering in proportion to the density of states, which in doped crystals missed measurements by more, nearly always falling short, and sometimes had the wrong sign.", "The highest power factor is sought among the dopings of 10¹⁷ to 10²¹ per cm³ that give the coefficient the carriers' own sign, and leave the Fermi level within 0.5 eV of the gap.", "Doping only moves the Fermi level in the static crystal's bands, which is crude at 10²¹ per cm³. Phonon drag and polarons are left out, and whether the crystal can be so doped or so heated isn't calculated.", "The remaining notes are on the crystal's structure and ground state.", "r²SCAN+rVV10 puts Cu's and Ag's filled d levels too high, so such a compound's gap is typically 0.6 to 1.1 eV too narrow, and can close."], "caution": "Some of these results are doubtful; see the notes after them.", "structure": {"cell": {"a": 6.327, "b": 10.947, "c": 13.342, "beta": 98.81}, "sites": [["Ag", "8f", 0.0412, 0.0821, 0.3651], ["Mg", "4e", 0, 0.4176, 0.25], ["P", "8f", 0.0302, 0.2507, 0.835], ["S", "8f", 0.0648, 0.4168, 0.6198], ["S", "8f", 0.1483, 0.1125, 0.618], ["S", "8f", 0.1508, 0.2768, 0.1226]], "relaxed_in": "r²SCAN+rVV10", "starting_structure": "a calculated one from the Alexandria database"}, "values": {"net_doping_per_cm3": [1e+18, 1e+19, 1e+20, 1e+21], "seebeck_coefficient_microvolt_per_K": {"300 K": [-440, -246, -88, -27], "600 K": [-530, -334, -153, -51], "900 K": [-590, -392, -205, -76]}, "seebeck_coefficient_with_scattering_by_density_of_states_microvolt_per_K": {"300 K": [-398, -203, -54, 43], "600 K": [-479, -282, -105, 46], "900 K": [-530, -332, -144, 22]}, "seebeck_coefficient_by_axis_microvolt_per_K": {"best conducting": {"300 K": [-437, -243, -91, -24], "600 K": [-534, -337, -155, -45], "900 K": [-590, -393, -204, -68]}, "second": {"300 K": [-445, -250, -85, -22], "600 K": [-526, -329, -148, -46], "900 K": [-583, -386, -199, -73]}, "third": {"300 K": [-421, -224, -71, -82], "600 K": [-560, -368, -231, -121], "900 K": [-694, -499, -323, -149]}}, "conductivity_over_relaxation_time_1e18_per_ohm_m_s": {"300 K": [0.089, 0.88, 7.8, 43], "600 K": [0.079, 0.78, 7.1, 39], "900 K": [0.066, 0.65, 6.0, 34]}, "conductivity_over_relaxation_time_by_axis_1e18_per_ohm_m_s": {"best conducting": {"300 K": [0.13, 1.3, 12, 65], "600 K": [0.12, 1.2, 11, 58], "900 K": [0.099, 0.98, 9.1, 50]}, "second": {"300 K": [0.13, 1.3, 11, 54], "600 K": [0.11, 1.1, 10, 50], "900 K": [0.093, 0.93, 8.4, 44]}, "third": {"300 K": [0.005, 0.048, 0.31, 10], "600 K": [0.0041, 0.041, 0.39, 9.0], "900 K": [0.0048, 0.049, 0.51, 7.5]}}, "fermi_level_above_the_conduction_band_bottom_eV": {"300 K": [-0.07, -0.01, 0.1, 0.39], "600 K": [-0.2, -0.07, 0.08, 0.36], "900 K": [-0.35, -0.17, 0.03, 0.31]}, "conductivity_mass_in_electron_masses": {"300 K": [0.32, 0.32, 0.36, 0.65], "600 K": [0.36, 0.36, 0.4, 0.72], "900 K": [0.43, 0.43, 0.47, 0.84]}, "seebeck_mass_in_electron_masses": {"300 K": [0.66, 0.66, 0.67, 0.92], "600 K": [0.67, 0.67, 0.68, 0.87], "900 K": [0.7, 0.7, 0.72, 0.88]}, "highest_power_factor_over_relaxation_time_1e10_W_per_m_K2_s": {"300 K": 6.7, "600 K": 17, "900 K": 27}, "doping_at_that_power_factor_per_cm3": {"300 K": 4e+19, "600 K": 1e+20, "900 K": 2e+20}, "seebeck_coefficient_at_that_power_factor_microvolt_per_K": {"300 K": -144, "600 K": -150, "900 K": -156}, "gap_of_these_bands_eV": 3.55}, "ground_state": {"method": "r²SCAN+rVV10", "program": "dft", "energy_above_hull_meV_per_atom": 0, "magnetic_order": "none"}, "notes_on_the_results": {"notes": ["The bands are r²SCAN's, corrected by a fit to HSE06's own levels at 48 k-points. Near the edges the fit misses a point that is left out of it by about 11 meV, on average.", "The bands have a gap of 3.55 eV, against a gap of 2.93 eV in r²SCAN with spin–orbit coupling.", "The sums count the calculated bands' states within 1.2 eV of the band edges, with BoltzTraP2's limit on the Fermi function's argument (fd._FD_XMAX) set to 60. For the second set, our script finds the mean squared velocity at each energy in bins of 0.005 meV, on up to eight randomly shifted k-meshes.", "BoltzTraP2 interpolated the bands from 344 k-points that symmetry leaves distinct, and misses further points near the edges by about 3 meV. The crystal's lattice planes lie up to 13.2 Å apart, so each k-point near a band edge was put on a line of 12 across the zone, at right angles to those planes. As a check, the sums were repeated with lines of half as many, and with a Fourier series that is smoother from one line to the next, each time with other random shifts. That changes the given tables of Seebeck coefficients and conductivities by 5% or less, with a coefficient's size taken as at least 86 μV/K and at most 500.", "The values without an axis are for grains of all orientations side by side. In so low a symmetry the axes are the conductivity's principal ones, which are found anew at each doping and temperature. It can conduct under 5% as well along the third as it does at best, so the coefficient there is of little use."]}, "run_times": {"this_property": ["r²SCAN single point (22 atoms, 32 k-points): 13 s on 4 vCPUs (AMD EPYC).", "r²SCAN single point (22 atoms, 108 k-points): 11 s on 16 vCPUs (AMD EPYC).", "r²SCAN single point with band energies, 2 runs (22 atoms, 32 k-points): 10 s (bands at 31 k-points) and 16 s (bands at 82 k-points) on 16 vCPUs (AMD EPYC).", "r²SCAN+SOC single point with band energies, 5 runs (22 atoms, 32 k-points): from 19 s (bands at 6 k-points) to 2.0 min (bands at 61 k-points) on 16 vCPUs (Intel Xeon), summing to 5.8 min.", "Gaussian-process model of a hybrid's correction to the bands, 4 runs: 2 to 3 s each on 4 vCPUs (AMD EPYC), summing to 9 s.", "HSE06+SOC single point with band energies, 6 runs (22 atoms, 12 k-points, light settings): from 2.1 min to 3.5 min (both of those: bands at 6 k-points) on 32 vCPUs (Intel Xeon), summing to 17 min.", "r²SCAN+SOC single point with band energies, 3 runs (22 atoms, 32 k-points): from 2.4 min to 2.7 min (both of those: bands at 69 k-points) on 16 vCPUs (Intel Xeon), summing to 7.5 min.", "BoltzTraP2, band interpolation and Boltzmann transport, 3 runs (22 atoms, 21 bands): from 28 s (188 irreducible k-points) to 30 s (344 irreducible k-points) on 4 vCPUs (AMD EPYC), summing to 87 s.", "Together these used 13 vCPU-hours."]}}